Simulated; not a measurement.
{"formula": "MgHgSn2P4", "space_group": "I-4", "property": "point defect", "of": {"defect": "Mg on Sn's site", "site": ["Sn", "2d", 0, 0.5, 0.75]}, "method": {"name": "HSE06 supercell at one k-point, with the atoms held where r²SCAN+rVV10 left them after a search in PBEsol, and corrected for its size", "program": "VASP 6.6.1, with our DFT code for the band gap and the permittivities, and pydefect 0.10.1 for the correction"}, "notes": ["Charges from +2 to −2 were calculated, in a supercell of 48 atoms whose images lie 10.9 Å apart. There, at one mean-value k-point, away from Γ, VASP relaxed 18 defect structures with PBEsol, and then, with r²SCAN+rVV10, the best at each charge that the defect held. A relaxation stops, often at its first step in the second functional, once it is predicted to gain under 4 meV more in the first or 8 meV in the second, and that gain is counted. One that runs out of steps may have up to 50 meV left. The size correction (after Kumagai and Oba) uses a static permittivity of 13.6 to 13.9 by axis. Of two sites it is on the one that is lowest at a charge of −2, by 0.01 eV in PBEsol. Its other charges were started only there, and on another site its levels may differ.", "Only the nearest neighbours are listed, so longer bonds may be left out.", "The remaining notes are on the crystal's structure and ground state.", "Without spin–orbit coupling, a narrow gap in r²SCAN+rVV10 of a compound of Sb, Te, Hg or Tl can be too wide as well as too narrow."], "caution": "Some of these results are doubtful; see the notes after them.", "structure": {"cell": {"a": 5.889, "c": 11.505}, "sites": [["Mg", "2a", 0, 0, 0], ["Hg", "2c", 0, 0.5, 0.25], ["Sn", "2b", 0, 0, 0.5], ["Sn", "2d", 0, 0.5, 0.75], ["P", "8g", 0.2457, 0.2527, 0.6237]], "relaxed_in": "r²SCAN+rVV10", "starting_structure": "a calculated one from the Open Quantum Materials Database"}, "values": {"host_band_gap_eV": 1.35, "stable_charges": [0, -1, -2], "further_charges_may_be_stable": true, "transition_levels": [{"charges": "0/-1", "above_valence_band_eV": null, "below_conduction_band_eV": null}, {"charges": "-1/-2", "above_valence_band_eV": null, "below_conduction_band_eV": null}]}, "ground_state": {"method": "r²SCAN+rVV10", "program": "our DFT code", "energy_above_hull_meV_per_atom": 43, "magnetic_order": "none"}, "notes_on_the_results": {"notes": ["VASP then ran HSE06 on six of the defect's structures and on the perfect cell, with the atoms held. Those are the states that were stable in r²SCAN or might become so, and the hybrid hasn't tested any other charge. The valence-band top is the perfect cell's highest level, moved by r²SCAN's step from its k-point to the true top, and the gap of 1.3 eV is HSE06's by our DFT code. These values leave out spin–orbit coupling, which narrows the ground state's gap by 0.02 eV.", "A carrier is widely spread in the hybrid. In so small a cell its exchange with itself and the size correction then make its level too deep, so that isn't settled. In our tests such acceptors came out 0.15 to 0.35 eV deeper than measured.", "As the Fermi level rises through the gap, the defect's charge goes from 0 to −1, then −2. (0/−1) isn't settled: at a charge of 0, a further hole may well be held like the one before it, but this method can't show by how much. (−1/−2) isn't settled, and came out 0.51 eV above the valence-band top and 0.84 eV below the conduction-band bottom. It isn't known whether the defect can turn positive.", "Counting from the valence-band top, the study from r²SCAN+rVV10's energies, in the same gap, has (0/−1) not settled; (−1/−2) at 0.37 eV.", "At a charge of −2, it has 4 P at 2.49 Å, where Sn had 4 P at 2.51 Å. At a charge of −1, with one unpaired electron and 32% of the atoms' spin on two P, it has 4 P at 2.48 to 2.53 Å, where Sn had 4 P at 2.51 Å.", "At a charge of −1 a carrier has a wide orbital, which in so small a cell gains up to 0.11 eV too much by exchange with itself, so it may be bound that much less.", "These further numbers aren't settled. Another state at a charge of 0 isn't counted, since some of the charge is in a band. If it is counted, then by HSE06's own states, at +2, +1, 0, −1 and −2, (0/−1) lies 0.18 eV above the valence-band top. The energy of so spread a hole depends on the cell. At its one k-point, the perfect crystal's highest filled level lies 0.15 eV below the valence-band top, and the hole gains up to 0.11 eV by exchange with itself."], "on_the_method": {"known_error": "This sort of defect wasn't checked systematically, but donors' levels deeper than 0.1 eV were 0.3 eV from measured ones on average, and anion vacancies' 0.5 eV."}}, "run_times": {"this_property": ["Our DFT code, r²SCAN single point, 2 runs (8 atoms): 6 s (4×4×4 k-mesh) and 10 s (200 k-points) on 4 vCPUs (AMD EPYC).", "Our DFT code, r²SCAN single point with band energies, 2 runs (8 atoms, 4×4×4 k-mesh): 6 s (bands at 18 k-points) and 11 s (bands at 62 k-points) on 4 vCPUs (AMD EPYC).", "Our DFT code, HSE06 single point with band energies (8 atoms, 75 k-points, bands at 2 k-points): 27 s on 16 vCPUs (AMD EPYC 9R45).", "Our DFT code, r²SCAN single point with band energies (8 atoms, 5×5×5 k-mesh, bands at 4 k-points): 28 s on 4 vCPUs (AMD EPYC 7R43).", "Our DFT code, r²SCAN DFPT Γ-point phonons, permittivity and Born charges with their ground state (8 atoms, 128 k-points, 9×9×9 k-mesh for the density and further k-points of its own for the field's response): 85 s on 16 vCPUs (Intel Xeon).", "pydefect, finite-size charge corrections, 22 runs: 2 to 3 s each on 4 vCPUs (AMD EPYC), summing to 52 s.", "Its runs, timed or not, include those on the perfect crystal, and the semilocal search for the defect's structures."]}}